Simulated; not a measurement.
{"film": "CuAl2", "face": "θ-CuAl₂(101)", "precursor": "Cu(dmap)2", "co_reactants": ["AlCl3", "H2"], "abbreviations": {"Hdmap": "1-dimethylamino-2-propanol, C5H13NO", "dmap": "1-dimethylamino-2-propoxide, C5H12NO"}, "about": "A calculated cycle of thermal atomic layer deposition (ALD), in growth on one face of the film itself, so it says nothing of nucleation on another material. Its values are calculated, and use a measurement only where they say so. The precursor and the process may never have been tried, and volatility wasn't calculated. * marks an adsorbed species, (g) a gas and (s) a solid. Formulas show which atoms are joined, and no multiple bonds.", "caveat": "In rev-vdW-DF2's tests of this slab with Cl, CO and an adatom, a finer k-mesh than the energies' moved an energy of adsorption by up to 0.03 eV (2.5%), a wider cell (where the site was the same) by 0.01 eV (1.1%), and more held layers by 0.11 eV (10.4%), where the percentages are of those energies' mean size. By rev-vdW-DF2's static energies this ending would take up more Al even at the film's Al-poor limit, so a lone fragment here binds to a face that would probably be partly covered. The film is taken to be this form of the crystal, though it may grow in another, or be amorphous.", "series": ["Thermal ALD on θ-CuAl₂(101) with AlCl3 and then H2, in which the metal's precursor changes", "Thermal ALD on θ-CuAl₂(101) from Cu(dmap)2, in which the co-reactant changes", "Thermal ALD from Cu(dmap)2 and AlCl3 and then H2, in which the film or its face changes"], "conditions": "Cu(dmap)2 at 10 Pa for 2 s, then AlCl3 at 100 Pa for 10 s, then H2 at 100 Pa for 10 s, each followed by 5 s in vacuum. Single AlCl3 units are in equilibrium with larger molecules, which are taken to land as such units with no barrier.", "method": {"slab": "The slab was cut from the crystal at rev-vdW-DF2's lattice (a = 6.044, c = 4.870 Å), and is 6.3 Å thick, with its lowest 42% of atoms held and Al and Cu outermost. In rev-vdW-DF2 its surface energy is 20% above that of the lowest face that was tried, (001), at chemical potentials midway between those of the film's equilibria with its two neighbouring solids.", "dft": "Plane-wave PAW DFT in our DFT code. Each adsorbed fragment and each step was calculated alone on a slab about 11 to 14 Å wide. Learned potentials proposed poses and paths, and rev-vdW-DF2 gave the structures and the adsorbates' harmonic vibrations. r²SCAN+rVV10, optB88-vdW and RPBE are single points on those. optB88-vdW is close kin to rev-vdW-DF2, so their agreement shows little. RPBE has no dispersion, and can leave a molecule unbound on those structures, which acts as a false barrier to its landing, so its kinetics means little for bulky precursors.", "network": "The steps were listed by rule: the loss of each ligand, the scissions of small fragments, chosen transfers of H and of ligands, and the ways to volatile products. A step outside that list may be faster. A metal complex or silane that any of our cycles doses is taken only in the pose in which it lands, even where a step makes it on the face. Some have a form that is lower by 0.2 to about 2 eV, so such a step can be far too slow. A larger ligand breaks down only by the one or two routes that a rough search with the learned potential PET-MAD found easiest, and takes H in one order. That choice matters: for one Ru precursor, adding other cycles' carbon fragments cut the growth 7 to 600 times, and the precursor's own deposition thousands of times. The co-reactant by itself runs on all this cycle's steps, which depend on the precursor's ligands, so its own deposit, and whether growth counts as self-limited, can differ greatly between cycles on one face.", "rates": "Harmonic transition-state theory, on the adsorbates' own modes less a saddle's lowest, with those under 50 cm⁻¹ raised to that, and ideal gases with their full entropy. There's no tunnelling, and equivalent paths count once. Diffusion and a molecule's landing in its adsorbed state are assumed to have no barrier. An atom joins or leaves a solid, with no barrier, as a bare adatom. On a flat face a lone one usually lies well above the solid, so the last ligand may leave more easily at a real step or island. A metal atom can also do so with one of the face's O, as at a kink, and in a further run with one halogen. Either can give etching, which may or may not be real. Where DFT's layers of a compound film's own elements, or of Al or Zn, gather into islands, atoms also pass straight between those and the solids, which can speed etching as well as growth, though a step's values are a lone adatom's. Other atoms first have to leave theirs.", "simulation": "Our own mean-field rate equations, with 15 sites a nm² and nothing fitted to measurements, ran from the clean face for up to 100 cycles. Residues can go on building up for thousands, so even a growth that isn't marked as still changing may later fall, or stop. By-products never return, one with a metal, Si or B but no C or H leaves no faster than its vapour pressure in that functional allows (where it isn't also a reactant, and the calculated solids and 100 Pa of O2 can make it up; RPBE's is often many powers of ten above the others', and can give false etching), and the face keeps its structure. In a cycle, residues stay on top and block the face, and a solid that their chemical potentials favour is only noted. The precursor was also run by itself, on the steps that all its cycles on this face share, and once more with its metal's carbides, nitrides, oxides and phosphides free to grow and one atomic layer of the film within reach. Any carbon of its own can also become graphite, with no barrier, in a third such run, and in no other. In those three its own O, and its N except on a nitride, are crowded as its other fragments are. No other solid has a surface of its own, so the model can miss the growth of an oxide that ends a real window. The cycles ended sooner only where they repeated exactly, or were very slow to integrate. Any others are marked as still changing if their deposit varied by over 5% plus 0.005 atoms a nm² in the last 30, unless they swing. A swing's mean can depend on the time steps. The metal and each calculated compound of the film's two elements can grow, with no barrier to nucleation or to mixing, though a bare metal atom reaches a compound only through its pure solid, and one atomic layer of the earlier film can react in each cycle, or in the whole of a reactant's run by itself. Many windows rest on that depth. Bare foreign adatoms that are under 1e-20 a site name no solid, unless the face also holds islands of them, or bare carbon chains.", "crowding": "A fragment's binding weakens as in DFT's layers of it, or of one with the same two or more atoms other than H, and steeply beyond the densest, which a small cell can make too sharp for a large ligand. Any other, and NH3, is raised by the layer's spreading pressure times its van der Waals footprint, and if it's volatile by at most its binding. Any attraction in DFT's layers is left out, unless single atoms gather into islands. A gas with a calculated vapour pressure counts as volatile above 1e-4 Pa, a sharp switch that can itself start or stop the growth. Only this cycle's own layers lend their curves, so another cycle on this face may crowd the same fragment differently. A molecule that may lie on top of the layer takes almost no room, so one that evaporates slowly can pile up past a layer. A metal complex's saddle is raised as its reactants are, and any other by the mean of its two sides. There are no hydrogen bonds between unlike species, so NH3 and H2O are hindered too much. In 5678 of our rev-vdW-DF2 calculations of a fragment or a saddle in a layer of another, made after this rule was chosen, the mean rise was 0.52 eV, and 0.80 eV by this rule, whose mean error was 0.50 eV (77% of the rises' mean size). 40% of those layers were of O, CO, Cl or F, and 75% on pure metals. A full layer can jam, since a step's products need their whole size in it, which can give a false lack of growth. Growth can be very sensitive to those sizes: making one residue 7% smaller cut one cycle's a hundredfold, and giving fragments that differ only in H their own sizes, in place of one, moved some onsets by over 200 K, in several functionals alike. The model also assumes that H crowds only H, that bare metal atoms crowd only each other, that a co-reactant's own O, N, halogen, Si, B, Al or Zn species crowd only each other (but for O beside a halide or oxide precursor), and that all the rest crowd each other. In DFT's layers those groups do crowd each other. The assumption stands in for a real layer's defects and for reactions on top of it, so the groups' amounts can add up to more than a real face holds. One further run has a single group. Where a layer was calculated in two cells, and its lone fragment binds more strongly in the wider one than in the narrower, that gain is left out, as is any smaller repulsion."}, "checks_against_measurements": ["This model missed our pass mark against published processes (70% of each outcome right, and temperatures within 50 K, better than guessing their median and 75% in order). So did an earlier version, whose cases guided its changes. It ran at its own doses, on flat faces, and is fitted to no case, but wasn't built blind to any. Growth counted, self-limited or not, at any temperature that the paper tried, unless one foreign solid stayed favoured. The figures are rev-vdW-DF2's. Its new cases are too few for a pass. Of 6 processes that grew the metal, it grew it in 3, but all of those are just old cases with one more dose. In 6 that grew an oxide or a nitride, it grew no metal, but nothing else either. For 7 precursors, its temperatures of decomposition were a mean 219 K from the published ones (42% of the absolute temperature; +162 K with its sign), or 120 K (23%; +40 K) if their carbon can become graphite, against 85 K for guessing their median. Many of the published ones are only upper bounds, and one is disputed. On the old cases, which are no test of the changes, it grew the metal in 19 of the 24 that did (RPBE in 4, and rev-vdW-DF2 in 2 if every adsorbate crowds every other), and wrongly in 3 of the 11 that didn't. It was off by 78 K (16%; +58 K) in 18 lowest reported temperatures of growth, against 47 K for guessing, and by 267 K (50%; +255 K) in 8 of decomposition, or 126 K (24%; +37 K) with graphite, against 86 K. Temperatures outside 50 to 650 °C count as those ends, and without graphite 9 of the 15 precursors didn't decompose below 650 °C. Most of the processes that grew the metal burn the ligands of Ru, Rh or Ir, and none confirms the model's growth from a chloride, or of a silicide or an aluminide.", "The model also missed our pass mark on published processes for Co, Cu, Ni, Pt, W and four nitrides, with no silicide or aluminide among them. They were listed beforehand, but the model was then changed after runs on closely related cycles, and a few weren't calculated. In rev-vdW-DF2 it grew the metal in 13 of 15 that did (7 if every adsorbate crowds every other, and 4 in RPBE), though two of those were only a Cu precursor's own decomposition. The count stayed at 13 until more of nitrogen's steps were added, which made it 14, but that came after these results had been seen, so the gain is no test. It grew the metal in just 2 of 12 more that had been set aside as poorer tests. It grew a conducting nitride in 2 of 10 that did, and only from 450 °C. Of 28 that gave an oxide, another nitride or nothing, it wrongly grew the conductor in 11 (4 with that crowding), and nothing in 14. With O₂ or O₃ as the only co-reactant, all 12 processes of Co, Cu, Ni and W really gave oxides, but it gave the metal in 7. It was off by a mean 122 K (23% of the absolute temperature; +89 K with its sign) in 11 lowest reported temperatures of growth, most of all on the nitrides, against 79 K for guessing their median. In 11 temperatures of decomposition, many only bounds and none on Cu or Ni, it was off by 264 K (51%; +264 K), or 135 K (26%; +84 K) with graphite, against 66 K. Those figures count as 650 °C the 2 that didn't grow below that, and the 7 that didn't decompose (1 with graphite).", "Against the tabulated enthalpies of 26 whole reactions of 12 precursors (halides, carbonyls and RuO₄), for each molecule of precursor, the mean absolute error was 1.57 eV (47% of the mean size) in rev-vdW-DF2, 1.59 (47%) in r²SCAN+rVV10, 1.94 (57%) in optB88-vdW and 1.76 (52%) in RPBE. Every one was too far uphill in every method, so the methods' spread doesn't show this error. VASP repeated three of them in all but RPBE, and was a further 0.05 to 0.36 eV uphill (2% to 13% of the error). In rev-vdW-DF2, 93 differences between them of over 0.3 eV (5.1 on average) were 15% off, and 95% had the right sign. So rev-vdW-DF2 missed our pass mark (0.5 eV and 15%). For 3 that burn two precursors' ligands, the mean absolute error was 5.53 eV (8.9% of the mean size) in rev-vdW-DF2, 4.46 (7.1%) in r²SCAN+rVV10, 5.67 (9.1%) in optB88-vdW and 4.88 (7.8%) in RPBE. So rev-vdW-DF2 missed our pass mark (the same).", "Against 15 barriers of small molecules on Ru, Rh, Ir and NiAl, derived from measurements (three are those of functionals that match molecular beams, one of them RPBE), the mean absolute error was 0.41 eV (46% of the mean size) in rev-vdW-DF2, 0.50 (55%) in r²SCAN+rVV10, 0.35 (39%) in optB88-vdW and 0.16 (18%) in RPBE. On average rev-vdW-DF2 put the 7 from the gas 0.56 eV (77%) too low, the 5 splittings on the surface 0.29 eV (31%) too low and the 3 recombinations 0.28 eV (22%) too high. In rev-vdW-DF2, 29 differences between them of over 0.2 eV (0.87 on average) were 58% off, and 86% had the right sign. So rev-vdW-DF2 missed our pass mark (0.2 eV and 25%, with differences under 50% off and 85% right in sign). RPBE met it. Trends between faces are barely tested. No measured case had a halogen, a precursor or a large ligand, or was on Mo or a silicide.", "Against 9 binding energies of H, O and small molecules on Ru, Rh and Ir, derived from measurements, the mean absolute error was 0.33 eV (29% of the mean size) in rev-vdW-DF2, 0.49 (43%) in r²SCAN+rVV10, 0.33 (29%) in optB88-vdW and 0.29 (25%) in RPBE. In rev-vdW-DF2, all of them were too strong. RPBE's error is mostly that of NH₃ and two alkanes, which it binds too weakly or not at all. In rev-vdW-DF2, 7 differences between them of over 0.2 eV (0.61 on average) were 25% off, and 100% had the right sign. So rev-vdW-DF2 missed our pass mark (0.2 eV and 25%, with differences under 50% off and 85% right in sign). Trends between faces are barely tested. No measured case had a halogen, a precursor or a large ligand, or was on Mo or a compound."], "this_network": {"fragments": 112, "steps": {"with a saddle": 164, "with no saddle on their lowest proposed path": 2, "with an estimated top": 2, "dropped, since a fragment of theirs falls apart by itself": 1}, "layers": 21}, "how_steps_are_given": "Each functional's list is the reaction energy and the barrier (electronic, in eV), and log10 of the rate constant per second at 200, 300 and 400 °C. All are for the bare face, and count from reactants that lie apart, so crowding changes them. A rate is the constant times each reactant's coverage, and a landing's is for one site at its dose's pressure. The bonds and the prefactor are rev-vdW-DF2's, and the prefactor goes with the electronic barrier at 300 °C. The lists of fastest steps rank only scissions, chosen transfers and desorption, and not additions or most other reverse steps, which may be faster.", "cycle": {"simulation": "rev-vdW-DF2's at 400 °C", "outcome": "no growth of CuAl2", "route": "A closed route for one unit of film, which doesn't run at any useful rate. It's pieced together from the commonest steps in any of that simulation's cycles, with a preference for taking up a co-reactant and for ordinary by-products.", "net": {"reaction": "Cu(dmap)2(g) + [AlCl3]2(g) + 3 H2(g) → CuAl2(s) + Hdmap(g) + CH3N(CH3)CH2C(CH3)O(g) + 6 HCl(g)", "electronic energy, and free energy at 200, 300 and 400 °C with each gas at 1 bar, in eV": {"rev-vdW-DF2": [6.17, 3.58, 3.06, 2.54], "r²SCAN+rVV10": [6.87, 4.28, 3.76, 3.24], "optB88-vdW": [6.89, 4.3, 3.78, 3.26], "RPBE": [5.14, 2.55, 2.03, 1.51]}, "agreement": "The functionals agree on the sign at 300 °C, where they differ by up to 1.75 eV, or 55% of its mean size.", "by_other_methods": {"about": "Enthalpy at 298 K, partly from measurement. The gases and the solid's free atoms are in each method, in Gaussians, with rev-vdW-DF2's vibrations. The atoms condense by their elements' measured enthalpies of sublimation (CRC Handbook, 2000), and a compound forms from its elements in rev-vdW-DF2. It has no spin–orbit coupling, whose lowering of a heavy atom would put deposition further downhill. No rate or simulation uses it. Against the tabulated enthalpies of 12 reductions of gaseous halides and oxides by H₂, the mean absolute error was 0.46 eV (20% of the mean size) in ωB97M-V, 0.55 (23%) in ωB97M(2) and 0.35 (15%) in CCSD(T). So ωB97M-V missed our pass mark (0.5 eV and 15%). On the 26 reactions by which the slabs' methods were checked, the mean absolute error was 0.72 eV (21% of the mean size) in ωB97M-V, 0.85 (25%) in ωB97M(2) and 0.32 (9.4%) in CCSD(T). On the 3 that burn ligands, the mean absolute error was 1.68 eV (2.7% of the mean size) in ωB97M-V, 1.68 (2.7%) in ωB97M(2) and 0.32 (2.1%) in CCSD(T) (on the 1 that gave a value). No scored case had Rh or Ir.", "enthalpy_at_25_°C_eV": {"ωB97M-V": 6.7, "ωB97M(2)": 6.63}}}, "doses": [{"dose": "Cu(dmap)2", "sum": "Cu(dmap)2(g) → Cu(s) + Hdmap(g) + CH3N(CH3)CH2C(CH3)O(g)", "steps": [{"step": "Cu(dmap)2(g) → Cu(dmap)2*", "rev-vdW-DF2": [-4.11, 0.0, 3.7, 3.7, 3.6], "r²SCAN+rVV10": [-4.27, 0.0, 3.7, 3.7, 3.6], "optB88-vdW": [-4.36, 0.0, 3.7, 3.7, 3.6], "RPBE": [-2.34, 0.0, 3.7, 3.7, 3.6]}, {"step": "Cu(dmap)2* → Cu(dmap)* + dmap*, with no saddle by assumption", "note": "Many starts of Cu(dmap)2* fell apart as they relaxed on the learned potential PET-MAD, so the simulation lets it split and rejoin with no saddle, beside any path that has one. DFT didn't test that.", "reaction_energy_eV": {"rev-vdW-DF2": -1.47, "r²SCAN+rVV10": -1.61, "optB88-vdW": -1.38, "RPBE": -1.08}}, {"step": "Cu(dmap)* → Cu* + dmap*", "rev-vdW-DF2": [-0.17, 0.39, 8.9, 9.5, 10.0], "r²SCAN+rVV10": [-0.01, 0.52, 7.4, 8.3, 9.0], "optB88-vdW": [-0.21, 0.35, 9.3, 9.9, 10.3], "RPBE": [-0.08, 0.31, 9.7, 10.2, 10.6], "bonds_at_the_saddle": "Cu–N 2.96 Å", "log10_prefactor": 12.9}, {"step": "dmap* → CH3N(CH3)CH2C(CH3)O* + H*", "rev-vdW-DF2": [0.7, 1.66, -2.6, 0.2, 2.2], "r²SCAN+rVV10": [0.46, 1.66, -2.6, 0.2, 2.2], "optB88-vdW": [0.79, 1.72, -3.2, -0.3, 1.7], "RPBE": [0.86, 1.67, -2.7, 0.1, 2.1], "bonds_at_the_saddle": "C–H 2.13 Å", "log10_prefactor": 14.8}, {"step": "dmap* + H* → Hdmap*", "rev-vdW-DF2": [0.94, 1.28, 0.6, 2.9, 4.5], "r²SCAN+rVV10": [1.03, 1.44, -1.1, 1.5, 3.3], "optB88-vdW": [1.04, 1.37, -0.4, 2.1, 3.8], "RPBE": [0.78, 1.22, 1.3, 3.5, 5.0], "bonds_at_the_saddle": "O–H 1.38 Å", "log10_prefactor": 14.2}, {"step": "Hdmap* → Hdmap(g)", "rev-vdW-DF2": [1.43, 1.43, 3.9, 6.3, 8.0], "r²SCAN+rVV10": [1.63, 1.63, 1.7, 4.6, 6.5], "optB88-vdW": [1.52, 1.52, 2.9, 5.5, 7.4], "RPBE": [0.16, 0.16, 13.0, 13.1, 13.1], "log10_prefactor": 18.9}, {"step": "CH3N(CH3)CH2C(CH3)O* → CH3N(CH3)CH2C(CH3)O(g)", "rev-vdW-DF2": [2.09, 2.09, -1.0, 2.7, 5.2], "r²SCAN+rVV10": [2.41, 2.41, -4.5, -0.2, 2.8], "optB88-vdW": [2.16, 2.16, -1.9, 2.0, 4.7], "RPBE": [0.48, 0.48, 13.0, 13.1, 13.1], "log10_prefactor": 21.0}, {"step": "Cu* → Cu(s)", "reaction_energy_eV": {"rev-vdW-DF2": 0.0, "r²SCAN+rVV10": 0.02, "optB88-vdW": -0.02, "RPBE": 0.13}}]}, {"dose": "AlCl3", "sum": "Cu(s) + [AlCl3]2(g) → CuAl2(s) + 6 Cl*", "steps": [{"step": "[AlCl3]2(g) → 2 AlCl3*", "rev-vdW-DF2": [-1.86, 0.0, 4.6, 3.9, 2.5], "r²SCAN+rVV10": [-2.12, 0.0, 4.7, 4.5, 3.7], "optB88-vdW": [-1.93, 0.0, 4.7, 4.1, 2.8], "RPBE": [-0.64, 0.0, 2.6, 1.1, 0.0]}, {"step": "AlCl3* → AlCl2* + Cl*", "times": "2", "rev-vdW-DF2": [0.02, 0.07, 12.1, 12.2, 12.3], "r²SCAN+rVV10": [0.01, 0.05, 12.3, 12.4, 12.4], "optB88-vdW": [0.06, 0.06, 12.1, 12.3, 12.3], "RPBE": [0.02, 0.05, 12.3, 12.4, 12.4], "bonds_at_the_saddle": "Al–Cl 3.07 Å", "log10_prefactor": 12.8}, {"step": "AlCl2* → AlCl* + Cl*", "times": "2", "rev-vdW-DF2": [-0.06, 0.3, 9.2, 9.7, 10.1], "r²SCAN+rVV10": [-0.18, 0.26, 9.6, 10.1, 10.4], "optB88-vdW": [0.01, 0.36, 8.5, 9.2, 9.6], "RPBE": [-0.15, 0.3, 9.2, 9.7, 10.1], "bonds_at_the_saddle": "Al–Cl 2.88 Å", "log10_prefactor": 12.3}, {"step": "AlCl* → Al* + Cl*", "times": "2", "rev-vdW-DF2": [-0.01, 0.39, 8.1, 8.8, 9.3], "r²SCAN+rVV10": [-0.15, 0.49, 7.1, 8.0, 8.6], "optB88-vdW": [0.01, 0.41, 7.9, 8.7, 9.2], "RPBE": [0.17, 0.57, 6.2, 7.2, 8.0], "bonds_at_the_saddle": "Al–Cl 2.67 Å", "log10_prefactor": 12.2}, {"step": "1/2 Cu(s) + Al* → 1/2 CuAl2(s)", "times": "2", "reaction_energy_eV": {"rev-vdW-DF2": -0.27, "r²SCAN+rVV10": -0.19, "optB88-vdW": -0.28, "RPBE": -0.27}}]}, {"dose": "H2", "sum": "3 H2(g) + 6 Cl* → 6 HCl(g)", "steps": [{"step": "H2(g) → H2*", "times": "3", "rev-vdW-DF2": [-0.04, 0.0, 5.8, 5.7, 5.7], "r²SCAN+rVV10": [-0.04, 0.0, 5.8, 5.7, 5.7], "optB88-vdW": [-0.06, 0.0, 5.8, 5.7, 5.7], "RPBE": [0.01, 0.01, 5.8, 5.7, 5.7]}, {"step": "H2* → 2 H*", "times": "3", "rev-vdW-DF2": [-0.45, 0.68, 3.5, 4.6, 5.3], "r²SCAN+rVV10": [-0.78, 0.42, 6.2, 6.8, 7.3], "optB88-vdW": [-0.41, 0.79, 2.3, 3.6, 4.5], "RPBE": [-0.34, 0.83, 2.0, 3.3, 4.3], "bonds_at_the_saddle": "H–H 1.23 Å", "log10_prefactor": 10.6}, {"step": "Cl* + H* → HCl*", "times": "6", "rev-vdW-DF2": [1.54, 1.6, -3.3, -0.4, 1.7], "r²SCAN+rVV10": [1.88, 1.97, -7.2, -3.6, -1.1], "optB88-vdW": [1.56, 1.66, -3.9, -0.9, 1.2], "RPBE": [1.42, 1.58, -3.1, -0.2, 1.8], "bonds_at_the_saddle": "Cl–H 1.48 Å", "log10_prefactor": 13.7}, {"step": "HCl* → HCl(g)", "times": "6", "rev-vdW-DF2": [0.26, 0.26, 11.5, 11.9, 12.1], "r²SCAN+rVV10": [0.25, 0.25, 11.6, 12.0, 12.2], "optB88-vdW": [0.28, 0.28, 11.2, 11.7, 11.9], "RPBE": [-0.02, 0.0, 13.0, 13.1, 13.1], "log10_prefactor": 14.1}]}]}, "competing_reactions": {"fastest_steps_of_each_reactant_and_ligand": {"Cu(dmap)2*": [{"step": "Cu(dmap)2* → Cu(dmap)* + dmap*, with no saddle by assumption", "values": "as above"}, {"step": "Cu(dmap)2* → Cu(dmap)* + dmap*", "rev-vdW-DF2": [-1.47, 0.22, 9.9, 10.3, 10.6], "r²SCAN+rVV10": [-1.61, 0.17, 10.4, 10.7, 10.9], "optB88-vdW": [-1.38, 0.21, 9.9, 10.3, 10.6], "RPBE": [-1.08, 0.31, 8.9, 9.5, 9.9], "bonds_at_the_saddle": "Cu–N 2.89 Å", "log10_prefactor": 12.2}, {"step": "Cu(dmap)2* + H* → Cu(dmap)* + Hdmap*", "note": "Its top isn't a converged saddle, but is held where a learned potential's was.", "rev-vdW-DF2": [-0.53, 5.1, 6.5, 7.5], "r²SCAN+rVV10": [-0.58, 0.79, 4.7, 6.1, 7.1], "optB88-vdW": [-0.35, 0.79, 4.7, 6.2, 7.2], "RPBE": [-0.3, 0.79, 4.7, 6.1, 7.1], "log10_prefactor": 13.1}, {"step": "Cu(dmap)2* → Cu(dmap)2(g)", "rev-vdW-DF2": [4.11, 4.11, -24.9, -17.5, -12.3], "r²SCAN+rVV10": [4.27, 4.27, -26.6, -18.9, -13.5], "optB88-vdW": [4.36, 4.36, -27.5, -19.6, -14.1], "RPBE": [2.34, 2.34, -6.1, -1.9, 1.0], "log10_prefactor": 18.7}], "AlCl3*": [{"step": "AlCl3* → AlCl2* + Cl*", "values": "as above"}, {"step": "AlCl3* → AlCl3(g)", "rev-vdW-DF2": [1.56, 1.56, 0.1, 2.8, 4.7], "r²SCAN+rVV10": [1.78, 1.78, -2.2, 0.9, 3.1], "optB88-vdW": [1.61, 1.61, -0.4, 2.4, 4.3], "RPBE": [0.78, 0.78, 8.4, 9.7, 10.6], "log10_prefactor": 16.6}], "H2*": [{"step": "H2* → H2(g)", "rev-vdW-DF2": [0.04, 0.04, 11.5, 11.4, 11.4], "r²SCAN+rVV10": [0.04, 0.04, 11.6, 11.5, 11.4], "optB88-vdW": [0.06, 0.06, 11.4, 11.3, 11.3], "RPBE": [-0.01, 0.0, 12.1, 11.9, 11.7], "log10_prefactor": 11.8}, {"step": "H2* → 2 H*", "values": "as above"}], "dmap*": [{"step": "dmap* → CH3CHCH2N(CH3)CH3* + O*", "rev-vdW-DF2": [-0.69, 1.14, 2.2, 4.1, 5.5], "r²SCAN+rVV10": [-0.81, 0.94, 4.3, 5.9, 7.0], "optB88-vdW": [-0.81, 1.12, 2.5, 4.3, 5.7], "RPBE": [-0.42, 1.17, 1.9, 3.9, 5.3], "bonds_at_the_saddle": "C–O 2.32 Å", "log10_prefactor": 14.2}, {"step": "dmap* → CH3N(CH3)CH2C(CH3)O* + H*", "values": "as above"}, {"step": "dmap* → CH3N(CH2)CH2CH(CH3)O* + H*", "rev-vdW-DF2": [0.52, 1.68, -3.5, -0.6, 1.4], "r²SCAN+rVV10": [0.41, 1.48, -1.4, 1.1, 2.9], "optB88-vdW": [0.52, 1.79, -4.6, -1.6, 0.6], "RPBE": [0.57, 1.87, -5.5, -2.3, 0.0], "bonds_at_the_saddle": "C–H 1.64 Å", "log10_prefactor": 14.1}]}, "the_precursor_alone": {"about": "One dose and purge of the precursor on the clean face at 400 °C, in rev-vdW-DF2's simulation.", "gases_given_off_less_taken_up_per_nm2": {"Cu(dmap)2(g)": -28, "Hdmap(g)": 24, "CH3N(CH3)CH2C(CH3)O(g)": 14, "CH3CHCHN(CH3)CH3(g)": 13, "CH3CHCH2(g)": 2.2, "H2(g)": 1.9, "CH3NCH2(g)": 1.7}, "left_on_each_nm2": {"O*": 15, "Cu*": 6.5, "Al(dmap)*": 2.5}, "one_of_its_routes": "1/5 CuAl2(s) + Cu(dmap)2(g) → 2/5 Cu3Al(s) + Hdmap(g) + CH3N(CH3)CH2C(CH3)O(g)", "steps": [{"step": "Cu(dmap)2(g) → Cu(dmap)2*", "values": "as above"}, {"step": "Cu(dmap)2* → Cu(dmap)* + dmap*, with no saddle by assumption", "values": "as above"}, {"step": "Cu(dmap)* → Cu* + dmap*", "values": "as above"}, {"step": "dmap* → CH3N(CH3)CH2C(CH3)O* + H*", "values": "as above"}, {"step": "dmap* + H* → Hdmap*", "values": "as above"}, {"step": "Hdmap* → Hdmap(g)", "values": "as above"}, {"step": "CH3N(CH3)CH2C(CH3)O* → CH3N(CH3)CH2C(CH3)O(g)", "values": "as above"}, {"step": "Cu* → Cu(s)", "values": "as above"}, {"step": "3/5 CuAl2(s) → 1/5 Cu3Al(s) + Al*", "times": "1/3", "reaction_energy_eV": {"rev-vdW-DF2": 0.17, "r²SCAN+rVV10": 0.07, "optB88-vdW": 0.18, "RPBE": 0.17}}, {"step": "3 Cu(s) + Al* → Cu3Al(s)", "times": "1/3", "reaction_energy_eV": {"rev-vdW-DF2": -0.78, "r²SCAN+rVV10": -0.77, "RPBE": -0.78}}]}, "by_thermodynamics": {"about": "Each reactant's most favourable overall reaction by itself or with the film, whatever its rate, among the calculated solids and this network's gases, by rev-vdW-DF2's free energy at 300 °C.", "Cu(dmap)2": {"reaction": "53/3 CuAl2(s) + Cu(dmap)2(g) → 2/3 Al2O3(s) + 10/3 Al4C3(s) + 56/3 CuAl(s) + 2 AlN(s) + 12 H2(g)", "electronic energy, and free energy at 200, 300 and 400 °C with each gas at 1 bar, in eV": {"rev-vdW-DF2": [-14.65, -22.4, -23.42, -24.47], "r²SCAN+rVV10": [-16.7, -24.45, -25.47, -26.52], "optB88-vdW": [-17.44, -25.18, -26.21, -27.25], "RPBE": [-9.52, -17.27, -18.29, -19.34]}, "agreement": "The functionals agree on the sign at 300 °C, where they differ by up to 7.92 eV, or 34% of its mean size."}, "AlCl3": {"reaction": "AlCl3(g) → 1/2 [AlCl3]2(g)", "electronic energy, and free energy at 200, 300 and 400 °C with each gas at 1 bar, in eV": {"rev-vdW-DF2": [-0.63, -0.22, -0.14, -0.06], "r²SCAN+rVV10": [-0.72, -0.3, -0.23, -0.15], "optB88-vdW": [-0.65, -0.24, -0.16, -0.08], "RPBE": [-0.46, -0.05, 0.03, 0.11]}, "agreement": "The functionals disagree on the sign at 300 °C, where they differ by up to 0.26 eV, or 186% of its mean size."}, "H2": "none"}, "decomposition_in_the_gas": {"method": "Single points in Gaussian bases in our DFT code, on PBE0-D3(BJ) structures, for the single steps that a search with the learned potential OrbMol-v2 found likeliest. Saddles have transition-state theory's rates, and bonds that break without one a ceiling, from rejoining at every collision. The rates are for 10 Pa of the vapour in 100 Pa of N2, and are forward ones alone, so less is lost where the products rejoin. Surfaces, chains and routes of several steps aren't counted, and can be far faster. Against 5 measured rates of silanes' and aluminium alkyls' eliminations at high pressure, the rates were off by a mean factor of 18.1 in ωB97M-V, 19.8 in PBE0-D3(BJ) and 86.0 in r²SCAN-D4. As free-energy barriers, in ωB97M-V, 8 differences between them of over 0.2 eV (0.68 on average) were 29% off, and 100% had the right sign. So ωB97M-V missed our pass mark (tenfold, with differences under 50% off and 85% right in sign). No transition metal's rate was checked, nor the slowing at low pressure. These rates aren't in the simulation.", "Cu(dmap)2": {"fastest_at_400_°C": "Cu(dmap)2 → CuH(dmap) + CH3N(CH3)CH2C(CH3)O", "log10 of the calculated channels' forward rate per second at 200, 300 and 400 °C": {"ωB97M-V": [-3.4, -0.4, 1.7], "PBE0-D3(BJ)": [-2.5, 0.4, 2.4], "r²SCAN-D4": [-1.3, 1.3, 3.2], "ωB97M(2)": [-3.2, -0.2, 1.9]}}, "AlCl3": {"fastest_at_400_°C": "AlCl3 → AlCl2 + Cl", "log10 of a ceiling on the calculated channels' forward rate per second at 200, 300 and 400 °C": {"ωB97M-V": [-40.4, -30.4, -24.0], "PBE0-D3(BJ)": [-38.6, -28.8, -22.6], "r²SCAN-D4": [-38.8, -29.1, -22.9], "ωB97M(2)": [-39.3, -29.6, -23.4], "CCSD(T)": [-39.3, -29.6, -23.4]}, "notes_on_the_results": {"doubts": ["The splitting of Al2Cl6 isn't counted as decomposition. In ωB97M-V, 0.134% of the formula units in 10 Pa are single AlCl3 at 100 °C, and 99.8% at 400 °C. The total lacks their reactions with each other, and the oligomers' own channels."]}}, "H2": {"fastest_at_400_°C": "H2 → 2 H", "log10 of a ceiling on the calculated channels' forward rate per second at 200, 300 and 400 °C": {"ωB97M-V": [-39.8, -31.6, -25.8], "PBE0-D3(BJ)": [-38.0, -30.1, -24.5], "r²SCAN-D4": [-39.4, -31.3, -25.6], "ωB97M(2)": [-39.8, -31.6, -25.8], "CCSD(T)": [-40.2, -31.9, -26.1]}}}}, "simulated_growth": {"about": "Simulated every 25 °C. Growth is the metal's atoms a nm² in the last cycle, and counts from 0.15. It's unlimited, as in chemical vapour deposition, if it's over 30 or if a dose of the precursor by itself still deposits over a quarter as much after 200 to 1,900 s of it, on the shared steps, which lack any traps or routes that this cycle's add. That deposit may then still be changing, by tenfold or more. What one reactant deposits otherwise is named at about that share, and etching is a net loss of the metal. Such rates assume an endless supply of gas. Self-limited growth needn't be saturated, since the cycle may clear the residues that stop a reactant by itself. A window is where growth is self-limited, the metal's share of the deposit is within 9 at.% of the film's, the precursor doesn't go on depositing with its residues, and no foreign solid is named. One is named only if it's favoured at the end of every dose (in unlimited growth, of the precursor's), among the elements and the incomplete set of compounds, nearly all binary, that were calculated. The face also has to hold over one atom a nm² of each of its foreign elements, even if only in whole ligands, so a solid may be favoured within a window too. Of several, the one that gains most for each of its atoms is named, though another may be more stable. Where the cycles swing, and no solid passes that test in all of them, one that passes it in over half of them is named. Wherever growth passed those tests as self-limited, up to five cycles were also run with the precursor's dose 100 times as long, and likewise with that of any co-reactant with Al or Zn. The precursor's part of a deposit is its metal, and that co-reactant's is all the rest. Unless that part was then under 4.5 atoms a nm², or under 7.5 times the usual growth, whole runs followed with the dose 10 and 100 times as long, and one that swings gives its mean. A rise from one length to the next is steep if each usual dose's length adds over 0.15 atoms a nm², and over a quarter of the usual growth. Growth doesn't count as self-limited where that part passes 45 atoms a nm² (80 for the precursor on a metal, with a co-reactant of Si or B, or with one of Al or Zn where the precursor alone deposits under 0.15) with or after a steep rise, even if it then levels off. Where the hundredfold dose gave under 45, but over 13.5 and over 22.5 times the usual growth, a dose 1,000 times as long was run too, which counts only if its own rise is steep. All those runs start from the clean face, which a longer dose can poison sooner, so a rise can be missed. The amounts are given up to 400 °C, and not for the further runs. All four functionals put every checked deposition from a halide, a carbonyl or RuO4 too far uphill, by about half of its enthalpy's mean size, so a lack of growth, or etching, may be false even where they agree.", "doubt": "As the precursor lands, a ligand already lets go of much of its hold on the metal, so its binding includes that, and its first barriers aren't those of the whole molecule. Whether a search finds such a form is partly chance, and can make similar precursors' binding differ by over 2 eV. The precursor's carbon has no sink in the model's main runs, so any that stays shuts the face, and limits the growth by assumption. A lack of deposition by the precursor alone, or a window's upper end, is therefore no sign that it's stable. In the other limit, if its carbon can also become graphite with no barrier, which may be too easy, the precursor alone still stops up to 650 °C in rev-vdW-DF2. Other residues, or fragments that don't reach bare C, can still shut the face, so that is no sign of stability either. At 125 and 175 °C in RPBE the cycles don't settle, but swing, and their mean is given. Such swings need the model's uniform layer, and may not be real. Near or below the simulated amounts of Cu*, dmap*, Cl* and O*, DFT's layers rebuild the face or react, so their saturation is unsure, and a real face may go on reacting.", "rev-vdW-DF2": {"outcomes": {"50 to 125 °C": "no growth of CuAl2, with solid C favoured", "150 to 300 °C": "no growth of CuAl2", "325 °C": "no growth of CuAl2, with solid Al2O3 favoured", "350 to 550 °C": "no growth of CuAl2", "575 to 600 °C": "etching", "625 to 650 °C": "etching; a dose converts or removes nearly all of the main solid within reach, so the amounts may depend on that assumed depth"}, "°C": [100, 150, 200, 250, 300, 350, 400], "Cu in a cycle": [-0.043, 0.092, 0.12, 0.05, 0.038, 0.013, 0.0081], "Al in a cycle": [-0.02, 0, 0, 0, 0, 0, 0], "Cu from the precursor alone, with no sink for its carbon": [0, 0.012, 0.027, 0.027, 0.024, 0.013, 0.027], "Cu from the precursor alone, if its residues can form solids, and its carbon graphite, with no barrier": [0, 0.012, 0.027, 0.028, 0.026, 0.014, 0.0084], "still_changing_in_the_last_cycle": "100, 150 and 200 to 300 °C", "earlier_cycles_that_did_grow_where_the_last_doesn't,_if_ten_or_more": {"125 °C": 24, "150 °C": 43, "175 °C": 17, "200 °C": 62, "225 °C": 52, "250 °C": 27, "275 °C": 21, "300 °C": 20, "325 °C": 14}, "C left in broken ligands by its first dose": [0.4, 1.0, 1.1, 0.012, 0.0088, 0.02, 0.034], "at_400_°C_where_the_cycles_give_no_growth": {"left_on_each_nm2": {"O*": 15, "Cu*": 6.5, "Cl*": 2.2, "CuCl*": 0.21}, "most_limiting_step": "None was confirmed. Making Cu(dmap)2* → Cu(dmap)* + dmap* ten times faster both ways raises the growth a few cycles later from 0.008 to 0.04, the most of 13 tried that pile up no residue, but that gain fades. Over the last 20 of 200 more cycles the mean growth is 0.0059 with that haste, and 0.0032 without. No other step was followed so long."}}, "r²SCAN+rVV10": {"outcomes": {"50 °C": "no growth of CuAl2, with solid Al2O3 favoured", "75 to 100 °C": "no growth of CuAl2, with solid C favoured", "125 to 150 °C": "self-limited growth, off the film's composition, with solid Al2O3 favoured", "175 to 200 °C": "no growth of CuAl2, with solid Al2O3 favoured", "225 °C": "no growth of CuAl2", "250 to 550 °C": "no growth of CuAl2, with solid Al2O3 favoured", "575 to 650 °C": "no growth of CuAl2"}, "°C": [100, 150, 200, 250, 300, 350, 400], "Cu in a cycle": [0.068, 0.41, 0.032, 0, 0, 0, 0.019], "Al in a cycle": [0, 0, 0, 0, 0, 0, 0.011], "Cu from the precursor alone, with no sink for its carbon": [0, 0.025, 0, 0, 0, 0, 0], "Cu from the precursor alone, if its residues can form solids, and its carbon graphite, with no barrier": [0, 0.025, 0, 0, 0, 0, 0], "still_changing_in_the_last_cycle": "50 to 75, 125 to 175 and 400 to 500 °C", "earlier_cycles_that_did_grow_where_the_last_doesn't,_if_ten_or_more": {"50 °C": 20, "75 °C": 28, "100 °C": 23, "175 °C": 82, "200 °C": 11, "325 °C": 12, "400 °C": 11}, "C left in broken ligands by its first dose": [0.65, 1.4, 2.4, 0.33, 0, 0.0056, 0.0093], "at_100_°C_where_the_cycles_give_no_growth": {"left_on_each_nm2": {"O*": 12, "Cl*": 7.8, "Cu*": 6.5, "H*": 4.2}, "most_limiting_step": "dmap* + H* → Hdmap*, in the dose and purge of Cu(dmap)2. Its barrier on the bare face is 1.44 eV. Made ten times faster both ways, it raises the growth a few cycles later from 0.068 to 0.44, the most of 4 tried that pile up no residue. Over the last 20 of 200 more cycles the mean growth is 0.43 with that haste, and 0.067 without."}}, "optB88-vdW": {"outcomes": {"50 °C": "no growth of CuAl2, with solid Al2O3 favoured", "75 to 125 °C": "no growth of CuAl2, with solid C favoured", "150 to 200 °C": "no growth of CuAl2", "225 to 250 °C": "self-limited growth, off the film's composition", "275 to 525 °C": "no growth of CuAl2", "550 to 600 °C": "etching", "625 to 650 °C": "etching; a dose converts or removes nearly all of the main solid within reach, so the amounts may depend on that assumed depth"}, "°C": [100, 150, 200, 250, 300, 350, 400], "Cu in a cycle": [0, 0.029, 0.1, 0.29, 0.037, 0.013, 0.0078], "Al in a cycle": [0, 0, 0, 0, 0, 0, 0], "Cu from the precursor alone, with no sink for its carbon": [0, 0.03, 0.063, 0.026, 0.016, 0.028, 0.016], "Cu from the precursor alone, if its residues can form solids, and its carbon graphite, with no barrier": [0, 0.03, 0.063, 0.027, 0.016, 0.015, 0.0085], "atoms a nm² in a cycle with longer doses of Cu(dmap)2": {"225 °C, where a longer dose's amounts are still changing": {"times as long": [1, 10, 100], "Cu": [0.23, 0.48, 0.27]}, "250 °C, where a longer dose's amounts are still changing": {"times as long": [1, 10, 100], "Cu": [0.29, 0.16, 0.087]}}, "still_changing_in_the_last_cycle": "150 and 225 to 325 °C", "earlier_cycles_that_did_grow_where_the_last_doesn't,_if_ten_or_more": {"150 °C": 47, "175 °C": 26, "200 °C": 20, "275 °C": 93, "300 °C": 45, "325 °C": 22, "350 °C": 12}, "C left in broken ligands by its first dose": [0, 4.8, 4.0, 0.026, 0, 0.015, 0.031], "at_200_°C_where_the_cycles_give_no_growth": {"left_on_each_nm2": {"O*": 14, "Cu*": 6.5, "Cl*": 5.1, "CuCl*": 0.098}, "most_limiting_step": "dmap* → CH3N(CH3)CH2C(CH3)O* + H*, in the dose and purge of Cu(dmap)2. Its barrier on the bare face is 1.72 eV. Made ten times faster both ways, it raises the growth a few cycles later from 0.099 to 0.74, the most of 5 tried that pile up no residue. Over the last 20 of 200 more cycles the mean growth is 0.64 with that haste, and 0.086 without."}}, "RPBE": {"outcomes": {"50 to 75 °C": "no growth of CuAl2, with solid Al2O3 favoured", "100 °C": "no growth of CuAl2, with solid C favoured", "125 °C": "no growth of CuAl2, with solid Al2O3 favoured", "150 to 175 °C": "no growth of CuAl2", "200 to 275 °C": "no growth of CuAl2, with solid Al2O3 favoured", "300 to 400 °C": "no growth of CuAl2", "425 to 450 °C": "etching", "475 to 650 °C": "etching; a dose converts or removes nearly all of the main solid within reach, so the amounts may depend on that assumed depth"}, "°C": [100, 150, 200, 250, 300, 350, 400], "Cu in a cycle": [0, 0.017, 0.029, 0.0057, -0.022, 0, -0.058], "Al in a cycle": [0, -0.005, -0.016, -0.0053, -0.044, 0, -0.12], "Cu from the precursor alone, with no sink for its carbon": [0.029, 0, 0, 0, 0, 0, 0], "Cu from the precursor alone, if its residues can form solids, and its carbon graphite, with no barrier": [0.023, 0, 0, 0, 0, 0, 0], "still_changing_in_the_last_cycle": "100, 150 and 300 °C", "earlier_cycles_that_did_grow_where_the_last_doesn't,_if_ten_or_more": {"100 °C": 26, "150 °C": 33}, "where_the_layer_swings_from_cycle_to_cycle_so_that_the_last_ones'_mean_is_given": "125 and 175 °C", "C left in broken ligands by its first dose": [0.006, 0.0095, 0.015, 0, 0, 0, 0], "at_400_°C_where_the_cycles_give_no_growth": {"left_on_each_nm2": {"O*": 13, "Cu*": 7.0, "Cl*": 2.3, "CuCl*": 1.1}}}, "rev-vdW-DF2, if every adsorbate crowds every other": {"50 to 150 °C": "no growth of CuAl2, with solid Al2O3 favoured", "175 °C": "no growth of CuAl2, with solid C favoured", "200 to 650 °C": "no growth of CuAl2, with solid Al2O3 favoured"}, "rev-vdW-DF2, if a metal atom can join or leave the film with one halogen, as at a kink": {"50 to 125 °C": "no growth of CuAl2, with solid C favoured", "150 to 300 °C": "no growth of CuAl2", "325 °C": "no growth of CuAl2, with solid Al2O3 favoured", "350 to 550 °C": "no growth of CuAl2", "575 to 600 °C": "etching", "625 to 650 °C": "etching; a dose converts or removes nearly all of the main solid within reach, so the amounts may depend on that assumed depth"}}, "one_simulated_cycle": {"about": "Cycle 100 of rev-vdW-DF2's simulation at 400 °C, on each nm². Only the largest amounts are given.", "doses": [{"dose": "Cu(dmap)2", "gases_given_off_less_taken_up": {"CH3N(CH3)CH2C(CH3)O(g)": 0.012, "Cu(dmap)2(g)": -0.0081}, "left_after_its_purge": {"O*": 15, "Cu*": 6.5, "Cl*": 2.2, "CuCl*": 0.21}, "change_in_solids": {}}, {"dose": "AlCl3", "gases_given_off_less_taken_up": {"AlCl(g)": 1.6, "AlCl3(g)": -1.6, "[AlCl3]2(g)": -0.015}, "left_after_its_purge": {"O*": 15, "Cu*": 6.5, "Cl*": 5.3, "CuCl*": 0.34}, "change_in_solids": {"Cu(s)": -0.14}}, {"dose": "H2", "gases_given_off_less_taken_up": {"HCl(g)": 3.2, "H2(g)": -1.6}, "left_after_its_purge": {"O*": 15, "Cu*": 6.5, "Cl*": 2.2, "CuCl*": 0.21}, "change_in_solids": {"Cu(s)": 0.14}}]}, "simulated_window_up_to_400_°C": {"rev-vdW-DF2": "none", "r²SCAN+rVV10": "none", "optB88-vdW": "none", "RPBE": "none", "agreement": "No functional has one.", "rev-vdW-DF2, if every adsorbate crowds every other": "none", "rev-vdW-DF2, if a metal atom can join or leave the film with one halogen, as at a kink": "none", "self-limited growth, without the window's other conditions": {"rev-vdW-DF2": "none", "r²SCAN+rVV10": "125 to 150 °C", "optB88-vdW": "225 to 250 °C", "RPBE": "none"}}}